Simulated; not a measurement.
{"formula": "BeTe", "space_group": "F-43m", "property": "point defect", "of": {"defect": "N on Te's site"}, "method": {"name": "r²SCAN supercell at one k-point, searched from several starting structures in PBEsol, corrected for its size, and set against HSE06's band edges", "program": "VASP 6.6.1, with our DFT code for the band edges and the permittivity, and pydefect 0.10.1 for the correction", "known_error": "Twenty-four acceptors' levels were 0.26 eV from measured ones on average, and mostly too deep; formation energies were 0.5 eV off for Schottky and Frenkel pairs, nearly all in halides, and a like calculation of neutral oxygen vacancies was 0.8 eV off."}, "notes": ["Charges from +1 to −1 were calculated, in a supercell of 54 atoms whose images lie 12.0 Å apart. There, at one mean-value k-point, away from Γ, VASP relaxed six defect structures with PBEsol, and then, with r²SCAN, the best at each charge that the defect held. A relaxation stops, often at its first step in the second functional, once it is predicted to gain under 4 meV more in the first or 8 meV in the second, and that gain is counted. One that runs out of steps may have up to 50 meV left. The size correction (after Kumagai and Oba) uses a static permittivity of 8.2.", "N₂ is taken as no richer than at 1000 K and 1 bar, and all else is at 0 K.", "The remaining notes are on the crystal's structure and ground state.", "The gap in r²SCAN is typically 20 to 30% too narrow, by our tests.", "With spin–orbit coupling a gap in r²SCAN is usually too narrow, so it needn't be nearer the real one than the gap without."], "caution": "Some of these results are doubtful; see the notes after them.", "structure": {"cell": {"a": 5.658}, "sites": [["Be", "4a", 0, 0, 0], ["Te", "4c", 0.25, 0.25, 0.25]], "relaxed_in": "r²SCAN", "starting_structure": "a calculated one from the Materials Project"}, "values": {"host_band_gap_eV": 2.7, "stable_charges": [0, -1], "transition_levels": [{"charges": "0/-1", "above_valence_band_eV": 0.13, "below_conduction_band_eV": 2.57, "kind": "shallow acceptor"}], "formation_energy_with_fermi_level_at_valence_band_top_eV": {"0": 3.22, "-1": 3.35}, "formation_energy_with_fermi_level_in_mid_gap_eV": 2.0, "growth_for_these_energies": {"favours_the_defect": "most", "chemical_potentials_from_elements_at_0_K_eV": {"N": -1.65, "Te": 0.0}, "in_equilibrium_with": ["elemental Te", "solid Be₃N₂ from the Materials Project"]}}, "ground_state": {"method": "r²SCAN", "program": "our DFT code", "energy_above_hull_meV_per_atom": 0, "magnetic_order": "none"}, "notes_on_the_results": {"notes": ["Aligned by the mean electrostatic potential, HSE06's valence-band top lies 0.29 eV below r²SCAN's, and its conduction-band bottom 0.04 eV above r²SCAN's, whose gap is 2.37 eV with the supercell's settings. These values leave out spin–orbit coupling, which narrows the ground state's gap by 0.29 eV. Unless it is said below, a deep level stays put while those edges move, so its depth changes by that edge's shift.", "The level (0/−1) is shallow: no deeper state of its hole was found by a search that began in PBEsol, and a hydrogen-like model with a calculated band mass of 0.64 free-electron masses binds it by roughly 0.13 eV.", "At a charge of −1, it has 4 Be at 1.72 Å, where Te had 4 Be at 2.45 Å, and 4 Be atoms have moved 0.7 Å towards the defect's site.", "Only the nearest neighbours are listed, so longer bonds may be left out. HSE06 often makes so wide a gap too narrow, by a few tenths of an eV or, in the widest, by over 2 eV, so levels may lie further from one edge or both than is given, and one just inside the true gap may be missed. The edges' error also passes into the formation energies of charged states, and of those with a shallow or localised carrier."]}, "run_times": {"this_property": ["Our DFT code, r²SCAN single point (2 atoms, 6×6×6 k-mesh): 3 s on 4 vCPUs (Intel Xeon).", "Our DFT code, HSE06 single point (2 atoms, 6×6×6 k-mesh): 4 s on 16 vCPUs (Intel Xeon).", "Our DFT code, r²SCAN single point with band energies (2 atoms, 7×7×7 k-mesh, bands at 4 k-points): 6 s on 4 vCPUs (Intel Xeon).", "Our DFT code, r²SCAN DFPT Γ-point phonons, permittivity and Born charges with their ground state (2 atoms, 6×6×6 k-mesh, 6×6×6 k-mesh for the density and further k-points of its own for the field's response): 9 s on 4 vCPUs (Intel Xeon).", "pydefect, finite-size charge corrections, 5 runs: 2 to 3 s each on 4 vCPUs (AMD EPYC), summing to 12 s.", "Its runs, timed or not, include those on the perfect crystal, and any on an element, but not those behind its hull of competing phases."]}}